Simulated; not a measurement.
{"formula": "Y6RuO12", "space_group": "R-3", "property": "phonon spectrum", "method": {"name": "harmonic phonons by finite displacements in r²SCAN", "program": "The DFT code for the forces and phonopy 4.13 for the interpolation, with our own scripts for the force constants and sums", "known_error": "In our tests on crystals that r²SCAN makes magnetic metals, the highest optical frequency at Γ, without any longitudinal shift, was typically 4% from the measured one and at worst 19% (12 crystals), but it gave a stable ferromagnet (hcp Co) a large imaginary mode in two programs."}, "notes": ["The force constants are from frozen waves at 8 distinct wavevectors, on a superlattice that is at least 12 Å across.", "Its magnetic state has less symmetry than its space group, as has any distortion that comes with it, which can split modes, and where it makes two kinds of one named point, the softer is listed.", "The electrons are smeared by 0.15 eV, which weakens any anomaly that comes from the Fermi surface.", "The sums over the modes are given whether or not the crystal survives to each temperature, and leave out anharmonicity, thermal expansion, the electrons' part and the spins' part.", "The k-points can move a metal's low modes far: in our tests a denser mesh raised one by half in one metal, and made a large imaginary one real in another.", "The spectrum is that of this magnetic state, and weak moments that the real metal lacks could hide an instability.", "An instability that the Fermi surface causes between the calculated wavevectors could be missed, as could a weak one to a uniform strain.", "The Debye temperature is that of a Debye spectrum with the same mean frequency, and can lie far from the usual one, which rests on the sound waves.", "The dispersion's lines are in the reciprocal axes of the conventional cell, and run from Γ up to the wave that doubles the primitive cell. A point with * is interpolated, which is least sure for the lowest branches, and can make a real mode imaginary. The moments make some equivalent directions unlike. Each line is only one of those, and its indices don't say which.", "Wavevectors q are in the reciprocal axes of the conventional cell. After ≡ comes the shortest equivalent one.", "The remaining notes are on the crystal's structure and ground state.", "r²SCAN can choose the wrong magnetic order, or give one to a crystal that really has none."], "caution": "Some of these results are doubtful; see the notes after them.", "values": {"has_imaginary_modes": false, "highest_frequency_cm-1": 677, "optical_frequencies_at_gamma_cm-1": [106, 114, 126, 132, 137, 143, 144, 147, 164, 165, 168, 190, 202, 209, 214, 214, 220, 245, 256, 264, 268, 275, 276, 281, 315, 323, 331, 341, 346, 347, 371, 380, 381, 385, 386, 396, 400, 402, 420, 424, 434, 462, 486, 515, 516, 536, 539, 541, 567, 575, 582, 628, 634, 677], "frequencies_at_zone_boundary_cm-1": {"q = (0, 1/2, 1)": [66, 96, 103, 109, 116, 117, 133, 135, 141, 150, 152, 158, 161, 168, 170, 187, 201, 201, 202, 224, 228, 244, 262, 262, 270, 293, 310, 312, 321, 326, 335, 338, 340, 357, 369, 380, 384, 393, 399, 407, 411, 423, 449, 451, 476, 484, 511, 518, 526, 529, 555, 567, 596, 616, 616, 633, 670], "q = (1/2, 0, 1/2)": [81, 82, 91, 91, 113, 121, 125, 125, 134, 148, 150, 160, 160, 169, 178, 192, 207, 212, 213, 230, 239, 252, 257, 269, 271, 282, 303, 307, 314, 331, 331, 338, 342, 361, 366, 374, 380, 389, 405, 410, 415, 437, 439, 457, 472, 486, 498, 507, 515, 534, 548, 569, 585, 612, 620, 649, 663], "q = (0, 0, 3/2) ≡ (0, 1, 1/2)": [93, 99, 107, 116, 119, 132, 132, 136, 142, 147, 151, 160, 163, 164, 172, 179, 180, 189, 204, 208, 217, 257, 259, 265, 265, 278, 307, 312, 314, 335, 336, 338, 352, 371, 373, 379, 381, 385, 389, 426, 427, 436, 438, 444, 470, 485, 501, 514, 521, 542, 552, 565, 595, 627, 631, 642, 659]}, "dispersion_cm-1": {"(ζ, 0, 0)": {"ζ = 0": [0, 0, 0, 106, 114, 126, 132, 137, 143, 144, 147, 164, 165, 168, 190, 202, 209, 214, 214, 220, 245, 256, 264, 268, 275, 276, 281, 315, 323, 331, 341, 346, 347, 371, 380, 381, 385, 386, 396, 400, 402, 420, 424, 434, 462, 486, 515, 516, 536, 539, 541, 567, 575, 582, 628, 634, 677], "ζ = 3/4*": [78, 91, 93, 109, 116, 121, 127, 135, 137, 145, 156, 161, 167, 172, 176, 184, 196, 203, 209, 214, 222, 244, 255, 262, 281, 295, 305, 313, 318, 326, 335, 342, 346, 358, 364, 374, 379, 396, 402, 406, 423, 436, 446, 447, 463, 495, 501, 509, 518, 525, 556, 574, 605, 614, 626, 634, 665], "ζ = 3/2": [66, 96, 103, 109, 116, 117, 133, 135, 141, 150, 152, 158, 161, 168, 170, 187, 201, 201, 202, 224, 228, 244, 262, 262, 270, 293, 310, 312, 321, 326, 335, 338, 340, 357, 369, 380, 384, 393, 399, 407, 411, 423, 449, 451, 476, 484, 511, 518, 526, 529, 555, 567, 596, 616, 616, 633, 670]}, "(ζ, ζ, 0)": {"ζ = 0": [0, 0, 0, 106, 114, 126, 132, 137, 143, 144, 147, 164, 165, 168, 190, 202, 209, 214, 214, 220, 245, 256, 264, 268, 275, 276, 281, 315, 323, 331, 341, 346, 347, 371, 380, 381, 385, 386, 396, 400, 402, 420, 424, 434, 462, 486, 515, 516, 536, 539, 541, 567, 575, 582, 628, 634, 677], "ζ = 1/3*": [63, 75, 102, 107, 114, 118, 129, 132, 142, 150, 152, 159, 161, 172, 177, 185, 198, 207, 215, 231, 232, 247, 258, 263, 272, 289, 301, 316, 317, 326, 333, 345, 347, 360, 365, 372, 378, 392, 399, 410, 415, 423, 448, 451, 473, 493, 498, 506, 514, 524, 555, 571, 604, 605, 622, 633, 674], "ζ = 1/2": [72, 93, 101, 109, 110, 114, 129, 129, 146, 147, 156, 163, 166, 167, 172, 184, 191, 201, 217, 221, 229, 249, 258, 262, 266, 295, 311, 312, 321, 326, 329, 340, 344, 354, 364, 380, 383, 388, 401, 409, 414, 428, 449, 452, 466, 496, 507, 510, 510, 521, 555, 570, 613, 614, 622, 624, 675]}, "(0, 0, ζ)": {"ζ = 0": [0, 0, 0, 106, 114, 126, 132, 137, 143, 144, 147, 164, 165, 168, 190, 202, 209, 214, 214, 220, 245, 256, 264, 268, 275, 276, 281, 315, 323, 331, 341, 346, 347, 371, 380, 381, 385, 386, 396, 400, 402, 420, 424, 434, 462, 486, 515, 516, 536, 539, 541, 567, 575, 582, 628, 634, 677], "ζ = 3/4*": [83, 87, 92, 103, 110, 115, 119, 124, 139, 145, 155, 157, 164, 171, 182, 185, 191, 202, 213, 218, 228, 249, 259, 261, 291, 298, 303, 308, 317, 325, 335, 340, 342, 361, 368, 373, 397, 400, 404, 410, 413, 417, 448, 454, 456, 492, 503, 515, 520, 530, 548, 577, 598, 606, 628, 647, 655], "ζ = 3/2": [93, 99, 107, 116, 119, 132, 132, 136, 142, 147, 151, 160, 163, 164, 172, 179, 180, 189, 204, 208, 217, 257, 259, 265, 265, 278, 307, 312, 314, 335, 336, 338, 352, 371, 373, 379, 381, 385, 389, 426, 427, 436, 438, 444, 470, 485, 501, 514, 521, 542, 552, 565, 595, 627, 631, 642, 659]}}, "density_of_states": {"bin_width_cm-1": 40, "percent_of_modes": [0, 2, 8, 11, 9, 7, 7, 6, 9, 9, 7, 5, 6, 5, 3, 4, 3]}, "mean_frequency_cm-1": 325, "mean_frequency_by_element_cm-1": {"Y": 184, "Ru": 256, "O": 401}, "debye_temperature_of_the_mean_frequency_K": 624, "widest_gap_cm-1": 0, "zero_point_energy_meV_per_atom": 60.4, "vibrational_free_energy_meV_per_atom": {"50 K": 60, "100 K": 59, "200 K": 50, "298 K": 32, "600 K": -57, "1000 K": -233}, "vibrational_entropy_J_per_K_mol_atoms": {"50 K": 1.1, "100 K": 4.7, "200 K": 13.1, "298 K": 20.3, "600 K": 35.7, "1000 K": 48.0}, "isochoric_heat_capacity_J_per_K_mol_atoms": {"50 K": 2.8, "100 K": 8.2, "200 K": 16.1, "298 K": 19.9, "600 K": 23.5, "1000 K": 24.4}, "isochoric_specific_heat_at_298_K_J_per_g_K": 0.458, "mean_on_site_force_constant_N_per_m": {"Y": 221, "Ru": 527, "O": 171}, "rms_displacement_along_one_axis_at_298_K_Å": {"Y": 0.069, "Ru": 0.057, "O": 0.082}, "rms_displacement_along_one_axis_at_0_K_Å": {"Y": 0.036, "Ru": 0.03, "O": 0.057}, "rms_displacement_by_axis_at_298_K_Å": {"Y": {"c": 0.068, "perpendicular to c": 0.07}, "Ru": {"c": 0.057, "perpendicular to c": 0.058}, "O": {"c": 0.078, "perpendicular to c": 0.084}}}, "structure": {"cell": {"a": 9.736, "c": 9.324}, "sites": [["Y", "18f", 0.0433, 0.2555, 0.6446], ["Ru", "3a", 0, 0, 0], ["O", "18f", 0.0328, 0.2241, 0.401], ["O", "18f", 0.0406, 0.1848, 0.889]], "relaxed_in": "r²SCAN", "starting_structure": "a calculated one from the Alexandria database"}, "ground_state": {"method": "r²SCAN", "program": "dft", "energy_above_hull_meV_per_atom": 14, "magnetic_order": "ferromagnetic", "kind_of_order_is_decided_in_this_method": false}, "notes_on_the_results": {"notes": ["The zone's boundary is listed only where a wave doubles the cell. The softest mode there has 75% of its kinetic energy on Y and 25% on O. O moves furthest.", "The spectrum has no gap wider than 6 cm⁻¹.", "It's calculated as a metal, without LO–TO splitting, so if the real crystal has a gap, the top of each band of modes may be too low.", "The forces are those of its calculated ferromagnetic order at 0 K.", "The remaining notes are on the crystal's structure and ground state.", "The magnetic order is undecided, since the lowest states are too close to rank with confidence.", "A distortion to a lower symmetry strains the crystal by up to 0.7% and shifts atoms by up to 0.04 Å, which is averaged out in the structure that is given.", "Without a U, the gap in r²SCAN of a compound with moments on an open d shell can be several times too narrow.", "The ground state leaves out spin–orbit coupling, which is strong on Ru, and can change or remove the moments, and with them the order and any gap."]}, "run_times": {"this_property": ["r²SCAN single point, 271 runs (spin-polarised): from 35 s (19 atoms, 192 k-points) to 4.5 min (38 atoms, 96 k-points) on 16 vCPUs (AMD EPYC), summing to 8.7 h.", "phonopy, phonon spectrum and thermal properties from given force constants (19 atoms): 3 s on 4 vCPUs (AMD EPYC).", "phonopy, phonon density of states from given force constants (19 atoms): 2 s on 4 vCPUs (AMD EPYC).", "phonopy, phonon dispersion from given force constants (19 atoms): 2 s on 4 vCPUs (AMD EPYC).", "Together these used 140 vCPU-hours."]}}